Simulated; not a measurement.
{"formula": "Sb5O6(PO4)", "space_group": "P2_12_12_1", "property": "piezoelectric response", "method": {"name": "r²SCAN, from the Berry phases and stresses of strained cells, the Born charges and the vibrations at Γ, at 0 K", "program": "dft", "known_error": "In our tests of r²SCAN on three crystals like wurtzite, d₃₃ was 2 to 20% from the measured one, and a soft crystal's coefficients, or those whose electrons' and atoms' parts largely cancel, can be much further off."}, "notes": ["The coefficients are the independent ones of one domain, in Voigt's notation, with x along a and y in the plane of a and b. e is for a held strain, and d for a free crystal. Both change sign in the inverted crystal.", "The values leave out spin–orbit coupling.", "The remaining notes are on the crystal's structure and ground state.", "The gap in r²SCAN is typically 20 to 30% too narrow, by our tests."], "structure": {"cell": {"a": 6.838, "b": 7.187, "c": 20.028}, "sites": [["Sb", "4a", 0.0903, 0.2305, 0.1456], ["Sb", "4a", 0.0915, 0.4957, 0.8047], ["Sb", "4a", 0.1092, 0.5339, 0.5004], ["Sb", "4a", 0.1244, 0.7232, 0.1886], ["Sb", "4a", 0.1493, 0.979, 0.8393], ["P", "4a", 0.0967, 0.0952, 0.5271], ["O", "4a", 0.0323, 0.9803, 0.3434], ["O", "4a", 0.0674, 0.6308, 0.2803], ["O", "4a", 0.0668, 0.1767, 0.5973], ["O", "4a", 0.0764, 0.4707, 0.9944], ["O", "4a", 0.1127, 0.2611, 0.4757], ["O", "4a", 0.1215, 0.6288, 0.4099], ["O", "4a", 0.1546, 0.09, 0.7463], ["O", "4a", 0.1502, 0.454, 0.7025], ["O", "4a", 0.2166, 0.0222, 0.0222], ["O", "4a", 0.2256, 0.737, 0.7999]], "relaxed_in": "r²SCAN", "starting_structure": "a measured one from the Crystallography Open Database"}, "values": {"largest_longitudinal_e_C_per_m2": 0.15, "largest_longitudinal_d_pC_per_N": 4.4, "largest_shear_d_pC_per_N": 20.1, "size_of_hydrostatic_d_pC_per_N": 0.0, "largest_longitudinal_g_mV_m_per_N": 24.5, "largest_thickness_coupling_k2_percent": 0.2, "largest_shear_thickness_coupling_k2_percent": 1.5, "largest_clamped_film_e31f_C_per_m2": 0.28, "largest_harvesting_figure_GPa": 0.34, "e_C_per_m2": {"e14": -0.28, "e25": 0.08, "e36": -0.2}, "d_pC_per_N": {"d14": -20.1, "d25": 4.0, "d36": -6.8}, "elastic_constants_GPa": {"C11": 129, "C12": 12.0, "C13": 25.1, "C22": 53.9, "C23": 11.5, "C33": 62.8, "C44": 13.8, "C55": 19.1, "C66": 28.6}}, "ground_state": {"method": "r²SCAN", "program": "dft", "energy_above_hull_meV_per_atom": 6, "magnetic_order": "none"}, "notes_on_the_results": {"notes": ["The longitudinal e is largest in size along (x, y, z) = (0.58, 0.58, 0.58), at −0.15 C/m². Of that, +0.01 comes from the electrons with the atoms held, and −0.16 from the atoms' shifts, to which the vibration at 71 cm⁻¹ (82% Sb and 17% O, by kinetic energy) gives −0.13.", "A plate's most nearly longitudinal thickness vibration has a coupling k² of up to 0.2%, with the plate's normal along (x, y, z) = (0.39, 0.67, 0.64). Along it, the static permittivity with the cell held is 17.9, and the stiffness against stretching is 55 GPa. A shear thickness vibration's k² is up to 1.5%, with the normal along (x, y, z) = (0.56, 0.00, 0.83). Its motion is along (x, y, z) = (0.00, 1.00, 0.00), with an e of 0.22 C/m² in size and a stiffness at zero field of 18.5 GPa. The static permittivity along that normal is 20.0.", "In a film that its substrate holds in the plane, the transverse coefficient e₃₁,f, which is the charge on its faces for a stretch in the plane, is up to 0.28 C/m² in size, with the film's normal along (x, y, z) = (0.89, 0.36, 0.27). With that normal, e₃₁,f is +0.28 C/m² for a stretch along (x, y, z) = (−0.07, 0.72, −0.69), against −0.20 for one across that. Of the +0.28, 0.00 comes from the electrons with the atoms held, and +0.28 from the atoms' shifts, to which the vibration at 71 cm⁻¹ (82% Sb and 17% O, by kinetic energy) gives +0.33. The harvesting figure e₃₁,f²/ε is up to 0.34 GPa, with the normal along (x, y, z) = (0.70, 0.58, 0.42), where e₃₁,f is 0.27 C/m² in size and the film's relative permittivity is 23.6.", "In size, the largest longitudinal d is 4.4 pC/N, along (x, y, z) = (0.58, 0.58, 0.58). The largest voltage coefficient g of a plate with electrodes on its faces, which is d over the free crystal's permittivity, both along its normal, is 24.5 mV m/N, along (x, y, z) = (0.48, 0.61, 0.63). The largest shear coefficient of any cut is 20.1 pC/N in size, with the field along a, and the shear in the plane normal to the field. The crystal isn't polar, so an equal pressure on all sides gives no polarisation."]}, "run_times": {"this_property": ["r²SCAN DFPT Γ-point phonons, permittivity and Born charges with their ground state (64 atoms, 12 k-points, further k-points of its own for the field's response): 16 s on one H100 GPU.", "r²SCAN single point with Berry-phase polarisation, 7 runs (64 atoms, 32 k-points): 71 s to 1.9 min each on 16 vCPUs (Intel Xeon), summing to 10 min.", "Together these used 2.7 vCPU-hours and 16 s of an H100."]}}